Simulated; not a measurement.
{"formula": "Cs2PbCu2Cl6", "space_group": "C2/m", "property": "relaxed structure and formation energy", "method": {"name": "r²SCAN+rVV10", "program": "dft"}, "notes": ["A learned potential took the relaxation's first steps, and DFT finished it. No distortion of lower symmetry was looked for, except any that an order of spins or orbitals brings, so the crystal may be unstable against one.", "The values with spin–orbit coupling rest on a further run, with no atom moved. All the others leave it out. In our tests on four compounds of Pb, formation energies lay 0.12 eV per atom below measured enthalpies on average without the coupling, and 0.03 below with it.", "The hull is built from a list of measured and predicted phases of these elements, in the same method. Most of those were relaxed by a learned potential and then loosely by DFT, which in a few left the potential's cell as it was.", "In our tests the cohesive energies of 22 transition metals missed by 0.4 eV per atom on average, and a compound carries its elements' errors in proportion.", "Without spin–orbit coupling, which lowers free atoms of Tl, Pb, Bi and Po, the cohesive energy is too high.", "A label such as Cl1 counts that element's sites, in the structure's order.", "The formation energy is relative to bcc Cs, fcc Pb, fcc Cu and Cl₂ molecules.", "Our list of phases has no other structure of this formula, so none was compared.", "r²SCAN binds monovalent Cu in halides too weakly against divalent Cu and the metal, by 0.3 to 0.5 eV for each Cu atom in our tests against measurement. So it makes the real CuCl, CuBr and CuI unstable, and halides with less Cu too stable.", "r²SCAN+rVV10 puts Cu's and Ag's filled d levels too high, so such a compound's gap is typically 1 to 2 eV too narrow, and can close.", "With spin–orbit coupling a gap in r²SCAN+rVV10 is usually too narrow, so it needn't be nearer the real one than the gap without."], "values": {"formation_energy_eV_per_atom": -1.475, "energy_above_hull_meV_per_atom": 37, "cohesive_energy_eV_per_atom": 3.37, "band_gap_eV": 2.08, "gap_is_direct": false, "least_direct_gap_eV": 2.17, "density_g_per_cm3": 4.11, "volume_Å3_per_atom": 29.85, "magnetic_order": "none", "formation_energy_with_spin_orbit_eV_per_atom": -1.448, "band_gap_with_spin_orbit_eV": 1.79, "least_direct_gap_with_spin_orbit_eV": 1.88, "dimensions_of_bonding": 3, "is_polar": false, "nearest_neighbours_Å": {"Cu–Cl": 2.22, "Pb–Cl": 2.85, "Cs–Cl": 3.49}, "neighbours": {"Cs": "10 Cl at 3.49 to 4.17 Å and 1 Cu at 3.94 Å [2 more Cl at 4.62 Å]", "Pb": "6 Cl at 2.85 Å [PbCl₆ octahedron, angles 83 to 97°]", "Cu": "3 Cl (2 at 2.22 and 1 at 2.23 Å) and 1 Cu at 2.59 Å [CuCl₃, with angles of 116 and 120°]", "Cl1": "1 Cu at 2.23 Å, 1 Pb at 2.85 Å (Cu–Cl–Pb 172°) and 4 Cs (1 at 3.58, 2 at 3.82 and 1 at 4.17 Å)", "Cl2": "1 Cu at 2.22 Å, 1 Pb at 2.85 Å (Cu–Cl–Pb 135°) and 3 Cs (1 at 3.49, 1 at 3.61 and 1 at 3.94 Å)"}, "lowest_mixture_of_other_formulas": [{"formula": "Cs3Cu3Cl8", "space_group": "C2/c", "share_of_atoms": 0.509, "formation_energy_eV_per_atom": -1.496, "structure_is_by_analogy": true}, {"formula": "CsPb2Cl5", "space_group": "I4/mcm", "share_of_atoms": 0.333, "formation_energy_eV_per_atom": -1.71, "structure_is_from": "the Materials Project"}, {"formula": "Cs4PbCl6", "space_group": "R-3c", "share_of_atoms": 0.086, "formation_energy_eV_per_atom": -2.113, "structure_is_from": "the Materials Project"}, {"formula": "Cu", "share_of_atoms": 0.073}], "energy_above_that_mixture_meV_per_atom": 37}, "structure": {"cell": {"a": 13.071, "b": 7.547, "c": 7.739, "beta": 120.67}, "sites": [["Cs", "4i", 0.2337, 0, 0.718], ["Pb", "2a", 0, 0, 0], ["Cu", "4i", 0.4474, 0, 0.306], ["Cl", "4i", 0.2535, 0, 0.1967], ["Cl", "8j", 0.0363, 0.2512, 0.3011]], "relaxed_in": "r²SCAN+rVV10", "before_relaxation": {"source": "a calculated one from the Alexandria database", "space_group": "C2/m", "cell": {"a": 13.212, "b": 7.68, "c": 8.087, "beta": 120.54}, "sites": [["Cs", "4i", 0.2269, 0, 0.7101], ["Pb", "2a", 0, 0, 0], ["Cu", "4i", 0.4503, 0, 0.2963], ["Cl", "4i", 0.2538, 0, 0.1764], ["Cl", "8j", 0.0376, 0.2499, 0.2963]]}}, "notes_on_the_results": {"notes": ["Through its 6 Cl, Pb shares corners with 6 Cu. Through its 3 Cl, Cu shares corners with 3 Pb. That count leaves out Cs.", "No moments survive from a start with parallel spins.", "The band gap is indirect, from a point near k = (0.04, 0.44, −0.49) to the zone-boundary point k = (0, 0, 0.5). The least direct gap lies at the zone-boundary point k = (0, 0, 0.5). Here k is in the reciprocal axes of the conventional cell."], "on_the_method": {"known_error": "On compounds with a large volume per atom in our tests, it missed measured formation enthalpies by 0.06 eV per atom and volumes by 1.7% on average. Its competing phases and elements may have used any of our builds. Put on one zero, their energies agreed within 0.13 meV per atom in nine of ten, but about one magnetic run in fifty ended in another state."}}, "run_times": {"relaxation_and_ground_state": ["The learned potential PET-MAD, first guess at the structure, which DFT may not use (11 atoms): 15 s on 4 vCPUs (AMD EPYC).", "r²SCAN+rVV10 single point, 2 runs (11 atoms): 13 s (24 k-points) and 25 s (3×3×3 k-mesh, spin-polarised) on 4 vCPUs (Intel Xeon).", "r²SCAN+rVV10 single point (11 atoms, 5×5×5 k-mesh): 12 s on 16 vCPUs (Intel Xeon).", "r²SCAN+rVV10 relaxation (11 atoms, 3×3×3 k-mesh, 5 steps): 7 s on 16 vCPUs (Intel Xeon).", "r²SCAN+rVV10 single point with band energies (11 atoms, 3×3×3 k-mesh, bands at 76 k-points): 12 s on 16 vCPUs (Intel Xeon).", "r²SCAN+rVV10 single point with band energies, 2 runs (11 atoms, 3×3×3 k-mesh): 18 s (bands at 26 k-points) and 23 s (bands at 32 k-points) on 4 vCPUs (Intel Xeon).", "r²SCAN+rVV10+SOC single point with band energies, 2 runs (11 atoms, 24 k-points): 12 s (bands at 9 k-points) and 13 s (with a search for the band edges over many further k-points) on 16 vCPUs (Intel Xeon).", "Together these used 21 vCPU-minutes."]}}